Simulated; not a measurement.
{"formula": "FeSn(BO3)2", "space_group": "P-1", "property": "lattice thermal conductivity", "of": {"temperature_K": 300}, "method": {"name": "the phonons' Boltzmann equation with three-phonon, four-phonon and isotope scattering but none by spins, and wave-like tunnelling between branches, on forces from r²SCAN+U", "program": "The DFT code, phono3py 4.13 and FourPhonon 1.3, with our own scripts for the force constants", "known_error": "In our test of r²SCAN near 300 K on 44 crystals that are bonded in three dimensions, it lay typically 13% above single crystals' measured values and 50% above polycrystals', and one in ten was off by a factor of 2. None of those was a metal or a magnet, or held hydrogen."}, "notes": ["Those differ slightly, which adds to the error of any difference between the runs, and can by itself fail a check.", "The conductivity is a mean over directions, for the perfect lattice as it is at 0 K, whether or not that survives to this temperature.", "The force constants were fitted to the forces in 70 randomly displaced supercells, with Born charges found by perturbation theory with PBEsol+U, on the crystal as relaxed in that, with a U of 3.5 eV on Fe.", "The forces are those of the antiferromagnetic state that was calculated, at 0 K. Heat that the spins carry is left out, and so is their scattering of phonons. That scattering would lower the lattice's part, above all where the spins are disordered. In our test at 300 K, MnF₂, MnO and MnTe, and NiO and Fe₂O₃ with a U, came out at 0.7 to 1.4 times their measured conductivities, but Cr₂O₃ at 3.4 times.", "The strongest bonds set the cubic forces' share, which says little of a loosely held atom.", "The carriers' medians are weighted by the heat that each mode carries, and that of the free path needn't be the product of the other two. These medians follow whichever modes still carry the heat, so more scattering can raise them.", "Branches are counted from the lowest at each wavevector.", "The phonons' mesh has 1,089 wavevectors, and a listed mode's share of the heat is that of all its equivalent wavevectors together. The modes nearest Γ also stand for the longer waves that the mesh misses, so their shares, and those of the lowest frequencies, depend on the mesh.", "Tunnelling between branches is in the conductivity, and is left out of the shares of the heat and of the medians.", "The grains' walls are taken to scatter every phonon. The values by axis within one grain include tunnelling.", "The crystal is taken as perfectly ordered, and any mixing of its elements on one kind of site, as in a solid solution, would usually lower the conductivity, and greatly if their masses differ widely.", "An element's sites are numbered in the order in which the structure lists them.", "The heat capacity and the diffusivity too are the vibrations' alone.", "Wavevectors q are in the reciprocal axes of the conventional cell.", "The values leave out spin–orbit coupling.", "The remaining notes are on the crystal's structure and ground state.", "The crystal's structure is within 0.1 Å of space group R-3.", "In our tests on oxides, the gap in r²SCAN with a U missed measured ones by 0.5 eV on average, and was about as often too wide as too narrow.", "r²SCAN+U can choose the wrong magnetic order, or give one to a crystal that really has none.", "With a U, an order of the d orbitals can distort a crystal far more than it really does."], "values": {"conductivity_W_per_m_K": 13, "conductivity_by_axis_W_per_m_K": {"a": 16, "b": 15, "c": 11}, "principal_conductivities_W_per_m_K": [9.2, 14, 16], "isotopically_pure_conductivity_W_per_m_K": 14, "conductivity_in_100_nm_grains_W_per_m_K": 8.1, "conductivity_by_axis_within_one_100_nm_grain_W_per_m_K": {"a": 9.8, "b": 9.3, "c": 6.4}, "frequency_below_which_heat_is_carried_in_100_nm_grains_cm-1": {"50%": 109, "90%": 265}, "percent_of_heat_by_the_lowest_three_branches_in_100_nm_grains": 77, "lattice_thermal_diffusivity_mm2_per_s": 5.0, "isochoric_heat_capacity_MJ_per_m3_K": 2.63, "heat_carriers": {"median_free_path_nm": 48, "median_speed_km_per_s": 3.7, "median_lifetime_ps": 12, "percent_of_heat_capacity_that_carries_half_the_heat": 1.2}, "frequency_below_which_heat_is_carried_cm-1": {"50%": 90, "90%": 215}, "percent_of_heat_by_frequency_cm-1": {"0 to 50": 20, "50 to 100": 38, "100 to 150": 26, "150 to 200": 5, "200 to 250": 4, "250 to 300": 3, "over 300": 4}, "percent_of_heat_by_branch": {"1": 23, "2": 34, "3": 28, "4": 2, "5": 2, "6": 1, "7 to 30": 10}, "modes_that_carry_the_most_heat": [{"branch": 3, "at": "q = (0, 0, 1/9)", "equivalent_wavevectors": 2, "frequency_cm-1": 46, "speed_km_per_s": 6.2, "lifetime_ps": 93, "percent_of_heat": 3.7}, {"branch": 2, "at": "q = (1/11, −1/11, 0)", "equivalent_wavevectors": 2, "frequency_cm-1": 32, "speed_km_per_s": 4.5, "lifetime_ps": 100, "percent_of_heat": 2.2}, {"branch": 2, "at": "q = (0, 1/11, 0)", "equivalent_wavevectors": 2, "frequency_cm-1": 32, "speed_km_per_s": 4.3, "lifetime_ps": 98, "percent_of_heat": 1.9}, {"branch": 2, "at": "q = (1/11, 0, −1/9)", "equivalent_wavevectors": 2, "frequency_cm-1": 33, "speed_km_per_s": 4.5, "lifetime_ps": 84, "percent_of_heat": 1.8}, {"branch": 3, "at": "q = (1/11, 0, 0)", "equivalent_wavevectors": 2, "frequency_cm-1": 62, "speed_km_per_s": 7.5, "lifetime_ps": 31, "percent_of_heat": 1.8}, {"branch": 3, "at": "q = (1/11, −1/11, 0)", "equivalent_wavevectors": 2, "frequency_cm-1": 63, "speed_km_per_s": 8.1, "lifetime_ps": 23, "percent_of_heat": 1.6}, {"branch": 3, "at": "q = (−1/11, 1/11, 1/9)", "equivalent_wavevectors": 2, "frequency_cm-1": 65, "speed_km_per_s": 7.4, "lifetime_ps": 26, "percent_of_heat": 1.4}, {"branch": 3, "at": "q = (0, 1/11, −1/9)", "equivalent_wavevectors": 2, "frequency_cm-1": 63, "speed_km_per_s": 7.2, "lifetime_ps": 27, "percent_of_heat": 1.4}], "heat_capacity_weighted_anharmonic_linewidth_percent_of_frequency": 1.0, "cubic_forces_at_classical_thermal_displacements_percent_of_harmonic": 13, "four_phonon_percent_of_heat_carrying_phonons_scattering": 4, "tunnelling_percent_of_conductivity": 2}, "structure": {"cell": {"a": 4.731, "b": 4.749, "c": 5.739, "alpha": 90.47, "beta": 113.99, "gamma": 119.7}, "sites": [["Fe", "1a", 0, 0, 0], ["Sn", "1g", 0, 0.5, 0.5], ["B", "2i", 0.4921, 0.2462, 0.7396], ["O", "2i", 0.2072, 0.9544, 0.742], ["O", "2i", 0.2133, 0.7464, 0.2599], ["O", "2i", 0.4835, 0.5314, 0.7401]], "relaxed_in": "r²SCAN+U (U = 2.5 eV on Fe)", "starting_structure": "a calculated one, made by putting other elements into a structure from the Materials Project or the Crystallography Open Database and relaxing it with the learned potential PET-OMat"}, "ground_state": {"method": "r²SCAN+U", "program": "dft", "energy_above_hull_meV_per_atom": 0, "magnetic_order": "antiferromagnetic"}, "notes_on_the_results": {"notes": ["The direction of the lowest principal value lies 2° from the normal to a and b.", "The conductivity would be 4% higher without four-phonon scattering, and 1% higher in the relaxation-time approximation.", "Our own correction for the longest sound waves, which phono3py's mesh samples poorly, gives 12% of the conductivity.", "By the fitted force constants, the lowest optical mode at Γ is 186 cm⁻¹, with 50% of its kinetic energy on Fe, 27% on O (20% on O3) and 22% on Sn; and the lowest mode of the waves that double the cell, at q = (0, 0, 1/2), is 73 cm⁻¹, moving the atoms mostly along b, with 56% of its kinetic energy on Sn and 36% on O (12% on O3 and 12% on O2). A mode can be low because its atoms are heavy, so these shares needn't show which atom is held most loosely.", "A separate calculation of its harmonic spectrum, by frozen waves, found no imaginary mode at its own wavevectors.", "The remaining notes are on the crystal's structure and ground state.", "The crystal's relaxation began in space group R-3 with 10 atoms in the primitive cell, and didn't keep that symmetry."]}, "run_times": {"this_property": ["Drawing of randomly displaced supercells: 3 s on 4 vCPUs (AMD EPYC).", "r²SCAN+U single point, 5 runs (spin-polarised): from 3.6 min (60 atoms, 2×2×2 k-mesh) to 9.9 min (100 atoms, 2×2×2 k-mesh) on 4 vCPUs, summing to 34 min.", "r²SCAN+U single point (60 atoms, 18 k-points, spin-polarised): 5 s on one H100 GPU.", "r²SCAN+U single point, 3 runs (100 atoms, spin-polarised): from 3.5 min (2×2×2 k-mesh) to 8.2 min (12 k-points) on 16 vCPUs (AMD EPYC), summing to 16 min.", "r²SCAN+U single point, 54 runs (spin-polarised): from 29 s (60 atoms, 6 k-points) to 6.5 min (100 atoms, 12 k-points) on 16 vCPUs (AMD EPYC), summing to 1.8 h.", "r²SCAN+U single point, 10 runs (spin-polarised): from 7.2 min (60 atoms, 6 k-points) to 30 min (100 atoms, 4 k-points) on 16 vCPUs (AMD EPYC), summing to 3.3 h.", "r²SCAN+U single point (100 atoms, 2×2×2 k-mesh, spin-polarised): 26 min on 32 vCPUs (AMD EPYC).", "r²SCAN+U single point, with its SCF unconverged (100 atoms, 2×2×2 k-mesh, spin-polarised): 12 min on 16 vCPUs (AMD EPYC).", "PBEsol+U single point, 5 runs (20 atoms, spin-polarised): from 6 s (32 k-points, light settings) to 67 s (200 k-points) on 4 vCPUs, summing to 2.2 min.", "PBEsol+U search for the lowest filling of the orbitals, 2 runs (20 atoms, 18 k-points, spin-polarised, light settings): 9 to 23 s each on 4 vCPUs.", "PBEsol+U relaxation (20 atoms, 48 k-points, spin-polarised, 6 steps): 38 s on 4 vCPUs (Intel Xeon Platinum 8488C).", "PBEsol+U single point with band energies (20 atoms, 200 k-points, bands at 186 k-points, spin-polarised): 24 s on 16 vCPUs (Intel Xeon).", "PBEsol+U single point with band energies (20 atoms, 200 k-points, bands at 14 k-points, spin-polarised): 27 s on 4 vCPUs (AMD EPYC 9R45).", "PBEsol+U DFPT permittivity and Born charges with their ground state (20 atoms, 72 k-points, 288-point k-mesh for the field's response in a reduced basis, spin-polarised): 3.9 min on 16 vCPUs (AMD EPYC).", "phono3py and FourPhonon, phonon Boltzmann transport with three-phonon scattering and randomly sampled four-phonon processes, after a fit of force constants to given forces (10 atoms, 1,089 three-phonon q-points): 15 min on 16 vCPUs (AMD EPYC).", "Together these used 111 vCPU-hours and 5 s of an H100."]}}